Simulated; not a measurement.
{"material": "amorphous Si₇₄Al₂₆ oxynitride with 8% N", "nominal_atomic_percent": {"Al": 9.29, "N": 5.14, "O": 59.12, "Si": 26.45}, "how_its_cells_were_made": "The learned potential PET-MAD-S 1.6 cooled 6 melts of about 98 atoms (starting temperature 4000 to 4400 K) at 87 to 97 K/ps, with its pressure corrected to DFT's, to 45% of their starting temperature, and then to 300 K in a few ps. VASP, in r²SCAN+rVV10 without spin, then relaxed each glass's atoms and volume at 0 K. Springs kept the hot anions from pairing. So fast a quench leaves more disorder than a real glass has, and the composition may really crystallise or unmix.", "cell": "Number 4 of 6. One cell's values scatter about the glass's.", "atoms_in_the_cell": {"Al": 9, "N": 5, "O": 58, "Si": 26}, "structure": {"method": "A learned potential's quench, last relaxed in r²SCAN+rVV10 by our DFT code.", "cubic_cell_side_angstrom": 11.13, "positions_angstrom": {"Al": [[9.88, 10.11, 6.01], [3.72, 2.04, 0.6], [11.07, 1.74, 4.22], [8.45, 5.2, 3.97], [5.84, 8.67, 6.05], [10.68, 8.28, 0.04], [2.96, 11.03, 8.22], [3.66, 3.07, 8.6], [3.27, 1.57, 5.84]], "N": [[3.51, 3.84, 1.08], [6.46, 10.34, 6.25], [9.27, 6.66, 3.34], [5.37, 5.95, 1.68], [3.06, 6.66, 1.36]], "O": [[0.89, 11.02, 2.49], [8.22, 3.66, 9.31], [2.74, 10.83, 6.4], [5.71, 2.8, 8.9], [3.33, 3.31, 5.67], [9.83, 2.44, 5.29], [6.62, 0.39, 8.66], [3.54, 4.93, 3.56], [8.62, 10.34, 10.56], [4.84, 8.73, 1.93], [10.85, 8.78, 3.32], [3.46, 1.59, 7.7], [5.99, 10.42, 3.66], [3.92, 9.68, 8.79], [11.02, 9.19, 6.96], [2.79, 2.76, 10.14], [6.97, 10.22, 1.29], [2.32, 7.99, 10.22], [9.15, 8.51, 1.14], [7.2, 8.2, 2.84], [1.81, 0.17, 9.48], [7.41, 1.68, 10.74], [3.12, 1.1, 1.93], [4.83, 1.13, 10.72], [9.02, 8.9, 5.09], [7.9, 6.32, 1.01], [6.84, 4.04, 0.35], [0.81, 3.6, 0.67], [2.98, 10.34, 3.84], [7.42, 4.47, 2.84], [7.63, 2.65, 6.98], [8.08, 5.12, 5.61], [6.52, 4.98, 7.71], [10.46, 10.88, 9.01], [0.41, 6.97, 0.65], [6.54, 7.17, 6.26], [10.88, 7.02, 5.45], [4.76, 1.1, 5.08], [4.31, 8.78, 5.42], [8.3, 9.54, 8.09], [1.43, 6.87, 7.51], [9.93, 8.22, 9.62], [3.25, 5.95, 5.93], [1.77, 1.46, 4.39], [11.11, 1.27, 0.02], [10.78, 2.29, 2.61], [9.38, 3.16, 0.58], [1.99, 5.39, 10.39], [1.8, 8.54, 5.42], [4.85, 7.83, 10.63], [8.81, 0.39, 6.72], [10.52, 11.11, 4.55], [3.15, 4.63, 8.14], [5.5, 4.85, 5.29], [7.4, 1.3, 4.76], [0.27, 9.85, 0.1], [9.42, 10.81, 2.14], [3.92, 7.13, 8.25]], "Si": [[0.42, 11.12, 10.24], [9.4, 9.67, 9.28], [2.28, 0.46, 3.11], [8.46, 1.83, 5.85], [6.1, 0.28, 4.93], [8.54, 10.09, 0.99], [8.39, 7.38, 2.1], [0.72, 7.89, 6.44], [10.81, 2.51, 1.02], [2.22, 3.98, 11.12], [2.9, 6.1, 7.51], [4.59, 7.37, 1.06], [8.05, 3.16, 10.86], [6.18, 9.42, 2.45], [3.88, 4.7, 5.12], [7.07, 3.57, 8.19], [1.91, 6.78, 0.13], [6.64, 5.58, 6.19], [3.82, 5.21, 2.0], [6.11, 1.39, 9.83], [7.44, 10.76, 7.5], [9.98, 7.81, 4.36], [2.97, 9.61, 5.29], [6.84, 5.16, 1.5], [10.69, 10.35, 3.06], [3.76, 8.22, 9.46]]}}, "density": {"method": "The volume that VASP's r²SCAN+rVV10 gave after the learned potential's quench.", "known_error": "It was 4% from the measured density (root mean square) in 45 oxide glasses and dense films.", "g_per_cm3": 2.37}, "thermal_conductivity": {"method": "Calculated by the harmonic theory of Allen and Feldman, in r²SCAN+rVV10 without spin, by our plane-wave PAW DFT code. That relaxed the cell's atoms again at its volume, to 0.003 eV/Å, and found its force constants by perturbation theory, at 500 eV and Γ. They were interpolated to 4×4×4 wavevectors, with the long-ranged forces of the Born charges. A mode's diffusivity sums its couplings to the others by the heat flux, and we gave that sum's delta function a Gaussian's standard deviation of 1.5 meV, which is four spacings of the lower half of the modes. The modes have Bose–Einstein statistics, and the structure is frozen at every temperature. Anharmonicity, the long free paths of sound waves, any electrons' heat and a film's interfaces are left out.", "known_error": "It usually reads low, and it failed its check on films. For about 55 bulk oxide glasses at room temperature, it gave a median 0.8 of the measured value, and 0.65 to 1.1 for eight in ten. About a quarter of those were measured as diffusivities, which we multiplied by our own heat capacities. For 19 oxide and nitride films the median was 0.8 too, but that range was 0.5 to 1.6, and it predicted the changes between one laboratory's films no better than assuming none. In–Zn and In–Ga–Zn oxides read 0.45 to 0.75, and no oxide of Hf or Zr could be checked. Other temperatures are nearly unchecked, and the cold values can be much lower still, as Si₃N₄'s was at 100 K.", "at_300_k_w_per_m_k": 0.912, "along_x_y_and_z_at_300_k_w_per_m_k": [0.814, 0.889, 1.03], "by_temperature_w_per_m_k": {"100 K": 0.426, "150 K": 0.611, "200 K": 0.743, "250 K": 0.839, "300 K": 0.912, "400 K": 1.01, "500 K": 1.07, "600 K": 1.11}}, "dielectric_response": {"method": "Perturbation theory in r²SCAN+rVV10 by our DFT code, on a shifted 2×2×2 mesh, with the ions' part from the harmonic modes at Γ. One soft mode can dominate that part in a cell.", "known_error": "These weren't themselves checked against measurements. In 356 oxide cells both constants were a median 2% above those of a method in VASP, whose static constant erred by about 25% against measured oxides. That one was 1.6 to 1.8 times too high for five of nine films with much La or Zr, and only 0.4 to 0.6 of the four highest measured constants, those of Nb₂O₅, SrTa₂O₆, LaLuO₃ and a bismuth borate.", "electronic_dielectric_constant": 2.34, "static_dielectric_constant": 4.83, "mean_born_charges_e": {"Al": 2.69, "N": -1.91, "O": -1.65, "Si": 3.13}}, "run_times": ["r²SCAN+rVV10 relaxation, perturbation theory with a field and Allen–Feldman sums in our DFT code (98 atoms): 444 s on 16 vCPUs (AMD EPYC)."]}